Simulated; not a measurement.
{"kind": "a ferroelectric domain wall in a random alloy", "material": "Al₀.₈₃₃Y₀.₁₆₇N", "phase": "wurtzite (P6₃mc), whose non-polar parent has flat hexagonal layers. That phase is assumed, and needn't be the stable one, nor switch in practice", "condition": "on its own relaxed lattice", "wall": "180° wall on (10-10), the zigzag inversion boundary IDB*", "method": "Plane-wave PAW DFT at 0 K, with no applied field and no zero-point energy, in the DFT code, whose builds are named with the runs below. The main method is r²SCAN+rVV10, on whose forces the structures were relaxed. The periodic cell has 216 sites and two walls, and is 25 Å long. It holds one random arrangement (number 2), with the guests spread evenly over the planes, and its lattice is the single domain's, relaxed in the host's shape. The wall's energy is the mean of four walls, from two cells in which the domains have changed places, so that the alloy's local preference for either domain cancels. One wall was then put at four places, 2.8 Å apart, which climbing elastic bands join, with the wall held flat, so that all the rows of atoms in one plane reverse together. A wall that moves row by row meets lower barriers. The learned potential PET-MAD proposed starts and steps. It relaxed 6 shaken copies of each single domain, 11 of each place of the wall and several starting paths for each band, and DFT tried the lowest. A copy of a single domain in which a row had reversed wasn't counted, though in a rich alloy one can be lower. The values in r²SCAN, PBEsol, LDA and HSE06 are single points on the main method's structures, stretched as each one's lattice of the pure host is, which tend to agree better than separate relaxations would. In a rich alloy the pure host's stretch leaves the other methods under stress. The DFT code's energies are on a shifted 2×2×1 k-mesh, at a cutoff of 540 eV (510 in HSE06). Its search for lower electronic states was on for each of those points, which were closed shells, without spin.", "numerical_checks": "One arrangement in a small cell is only a sample. Along one series of AlScN the wall's energy strayed from a smooth trend by up to about 20%. Barriers hold only for the cell that is named, since in AlN eight lone defects' effects on one changed by 100% of their mean size, on average, in a cell of twice the area.", "series": ["The 180° wall on (10-10), the zigzag inversion boundary IDB*, in AlN alloyed with Y, in arrangement 2, changing the share of its Al that is replaced", "The 180° wall on (10-10), the zigzag inversion boundary IDB*, in AlN with about 17% of its Al replaced, in arrangement 2, changing the guests"], "lab_check": "No measured barrier or binding energy was found, nor any directly measured wall energy, so those are unchecked. The main method met five of six marks on walls' structure and gap, which were set beforehand. At GaN's (10-10) wall one domain's Ga layers lie 7.5 pm along c from the other's N layers, against a measured 8 ± 1 (7% less), and the wall expands by 4.7 pm, against 0 ± 4, which is the miss (1.7% of the planes' spacing; Labat et al., doi:10.1021/acsnano.5b03857). That plane is lower than (11-20), as is seen. The gap there is unchanged within 0.4%, where luminescence suggests a fall of 0.55% (arXiv:1607.04036). That met its mark only barely, so small changes of a gap shouldn't be trusted. In GaN with 31% Sc, the steps between facing columns are 2% larger for the metals, and 15% smaller for N, than those imaged in a film that its authors modelled at that share (arXiv:2312.08645).", "wall_energy_mJ_per_m2": {"r²SCAN+rVV10": 106, "r²SCAN": 97, "PBEsol": 106, "LDA": 112, "HSE06": 96}, "mean_barrier_of_the_three_steps_in_both_directions_mJ_per_m2": {"r²SCAN+rVV10": 462, "r²SCAN": 461, "PBEsol": 415, "LDA": 437, "HSE06": 455}, "agreement": "The methods agree on the sign of the wall's energy, and span 14% of the largest value. The methods agree on the sign of the mean barrier to one step of the wall, and span 10% of the largest value.", "frame": "The wall lies in the xy plane, with the domain A above it and B below, and a step moves it upwards, so that B grows. From the non-polar parent, A's cations are shifted against its anions towards +x, and B's towards −x, and at a 90° wall both towards +z as well. A row is a line of atoms along x.", "steps": [{"band": 1, "cations_in_the_rows_that_reverse": {"Y": 2, "Al": 10}, "barrier_upwards_and_downwards_eV": {"r²SCAN+rVV10": [2.203, 2.731], "r²SCAN": [2.199, 2.727], "PBEsol": [1.981, 2.474], "LDA": [2.049, 2.563], "HSE06": [2.161, 2.676]}}, {"band": 2, "cations_in_the_rows_that_reverse": {"Al": 10, "Y": 2}, "barrier_upwards_and_downwards_eV": {"r²SCAN+rVV10": [2.573, 2.296], "r²SCAN": [2.563, 2.29], "PBEsol": [2.361, 2.094], "LDA": [2.456, 2.17], "HSE06": [2.52, 2.26]}}, {"band": 3, "cations_in_the_rows_that_reverse": {"Y": 2, "Al": 10}, "barrier_upwards_and_downwards_eV": {"r²SCAN+rVV10": [3.785, 3.412], "r²SCAN": [3.79, 3.422], "PBEsol": [3.375, 3.046], "LDA": [3.5, 3.159], "HSE06": [3.729, 3.357]}}], "in_r²SCAN+rVV10": {"lattice_Å": {"a": 3.228, "c": 5.071}, "shift_between_the_domains_as_a_share_of_the_pure_host's": 0.973, "wall's_area_in_the_cell_Å2": 98.2, "pure_host's_wall_energy_mJ_per_m2": 257, "bonds_and_charges": {"about": "An ion's neighbours are the counter-ions within 1.27 times the mean of its three shortest bonds.", "in_a_single_domain": {"Al": {"ions_by_number_of_neighbours": {"4": 90}, "shortest_mean_longest_bond_Å": [1.819, 1.913, 2.068], "least_and_most_Bader_charge": [2.48, 2.5]}, "N": {"least_and_most_Bader_charge": [-2.5, -2.19]}, "Y": {"ions_by_number_of_neighbours": {"4": 14, "5": 4}, "shortest_mean_longest_bond_Å": [2.14, 2.229, 2.762], "least_and_most_Bader_charge": [1.95, 2.01]}}, "within_2.9_Å_of_the_walls": {"Al": {"ions_by_number_of_neighbours": {"4": 40}, "shortest_mean_longest_bond_Å": [1.809, 1.905, 2.068], "least_and_most_Bader_charge": [2.48, 2.5]}, "N": {"least_and_most_Bader_charge": [-2.5, -2.22]}, "Y": {"ions_by_number_of_neighbours": {"4": 4, "5": 4}, "shortest_mean_longest_bond_Å": [2.153, 2.255, 2.744], "least_and_most_Bader_charge": [1.96, 2.02]}}}}, "gap_on_the_k-mesh,_which_misses_Γ,_in_a_single_domain_and_with_the_walls_eV": {"r²SCAN+rVV10": [4.06, 4.1], "HSE06": [4.91, 4.91]}, "structure_in_r²SCAN+rVV10": {"about": "The atoms within 2.9 Å of the plane where the domains were joined, in Å.", "cell": [[10.142, 0.0, 0.0], [0.0, 9.683, 0.0], [-0.02, 1.565, 25.147]], "atoms": ["Y -0.258 6.386 -1.932", "N 2.752 6.460 -1.890", "Al -0.296 -0.046 -1.937", "N 2.788 0.040 -1.840", "Al -0.336 3.300 -1.907", "N 2.928 3.236 -1.630", "Al 4.731 6.499 -1.923", "N 7.683 6.479 -1.885", "Al 4.735 -0.033 -1.757", "N 7.986 -0.270 -1.968", "Al 4.795 3.268 -1.835", "N 7.959 3.550 -1.976", "Al 2.223 8.062 -0.989", "N 0.346 8.219 -0.977", "Al 2.155 1.675 -0.972", "N 0.093 1.641 -1.087", "Al 2.325 4.829 -0.854", "N 0.444 4.619 -0.823", "Al 7.221 8.022 -0.992", "N 5.275 8.026 -0.910", "Y 7.572 1.633 -0.979", "N 5.307 1.637 -0.967", "Al 7.206 4.927 -0.994", "N 5.307 4.906 -1.124", "Al 0.306 8.028 0.883", "N 2.190 7.838 0.870", "Al 0.225 1.709 0.886", "N 2.077 1.868 0.860", "Al 0.406 4.803 1.039", "N 2.469 4.877 1.065", "Al 5.464 8.077 0.968", "N 7.407 8.040 0.957", "Al 5.471 1.625 0.962", "N 7.381 1.643 1.221", "Y 5.146 4.887 1.036", "N 7.442 4.839 0.937", "Y 2.801 9.711 1.764", "N -0.239 9.694 1.614", "Al 2.817 3.209 1.908", "N -0.278 3.255 1.925", "Al 2.833 6.507 1.957", "N -0.248 6.436 1.867", "Al 7.995 9.658 1.859", "N 4.962 9.692 1.609", "Al 7.954 3.279 1.948", "N 4.697 2.971 2.002", "Al 7.972 6.429 1.852", "N 4.717 6.780 2.102"]}, "run_times": ["r²SCAN+rVV10 relaxation of the unit cell, with starts or steps proposed by the learned potential PET-MAD, and its Berry phases (4 atoms): 26 s on 8 vCPUs (AMD EPYC).", "r²SCAN+rVV10 relaxations and elastic bands of a clean wall in the DFT code, with starts or steps proposed by the learned potential PET-MAD (36 atoms): 259 s on 8 vCPUs (AMD EPYC).", "r²SCAN+rVV10 single points, with a search for lower electronic states (36 atoms): 39 s on 8 vCPUs (AMD EPYC).", "r²SCAN+rVV10 relaxations of the alloy's two single domains, in the DFT code, with starts or steps proposed by the learned potential PET-MAD (216 atoms): 287 s on 16 vCPUs (AMD EPYC).", "r²SCAN+rVV10 relaxations of the alloy with the wall at one place, in the DFT code, with starts or steps proposed by the learned potential PET-MAD, 5 runs (216 atoms): 147 to 206 s each on 16 vCPUs (AMD EPYC).", "r²SCAN+rVV10 elastic bands of one step of the wall, in the DFT code, with starts or steps proposed by the learned potential PET-MAD, 3 runs (216 atoms): 1,028 to 1,187 s each on 16 vCPUs (AMD EPYC).", "r²SCAN+rVV10 single points, with a search for lower electronic states (216 atoms): 889 s on 16 vCPUs (AMD EPYC).", "r²SCAN relaxation of the unit cell, with starts or steps proposed by the learned potential PET-MAD, and its Berry phases (4 atoms): 22 s on 8 vCPUs (AMD EPYC).", "r²SCAN single points, with a search for lower electronic states (216 atoms): 1,141 s on 16 vCPUs (Intel Xeon).", "PBEsol relaxation of the unit cell, with starts or steps proposed by the learned potential PET-MAD, and its Berry phases (4 atoms): 20 s on 8 vCPUs (AMD EPYC).", "PBEsol single points, with a search for lower electronic states (216 atoms): 213 s on 16 vCPUs (AMD EPYC).", "LDA relaxation of the unit cell, with starts or steps proposed by the learned potential PET-MAD, and its Berry phases (4 atoms): 17 s on 8 vCPUs (AMD EPYC).", "LDA single points, with a search for lower electronic states (216 atoms): 223 s on 16 vCPUs (AMD EPYC).", "HSE06 relaxation of the unit cell, with starts or steps proposed by the learned potential PET-MAD (4 atoms): 19 s on 8 vCPUs (AMD EPYC).", "HSE06 single points, with a search for lower electronic states (216 atoms): 126 s on one H200."]}